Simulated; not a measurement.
{"formula": "Ta3Sn", "space_group": "Pm-3n", "property": "surface energy and work function", "of": {"face": "(1 1 0)", "terminations": ["Sn, with Ta at 0.94 Å beneath it as cut", "Ta, with Ta at 0.94 Å and Ta at 1.87 Å beneath it as cut"]}, "method": {"name": "r²SCAN on a slab", "program": "dft", "known_error": "In our r²SCAN tests, work functions were 0.2 eV too low on average and up to 0.7 (37 faces of 16 crystals), and five elements' mean surface energies within 21% of measurement; compounds' are untested."}, "notes": ["The surface stress is rough: in our test on one face of a metal, it went from 0.8 to 1.9 N/m with the mesh and the thickness.", "The slab's two sides differ, so its energy and stress are their means, and any pair of numbers is in the order of the terminations.", "The slab is bare and stoichiometric. A learned potential (PET-OMat) chose its cut and starting positions, from which r²SCAN relaxed it, with its middle held. A reconstruction may have been missed, and no other thickness was tried.", "The values leave out spin–orbit coupling."], "structure": {"cell": {"a": 5.293}, "sites": [["Ta", "6c", 0.25, 0, 0.5], ["Sn", "2a", 0, 0, 0]], "relaxed_in": "r²SCAN", "starting_structure": "a measured one from the Crystallography Open Database", "slab": {"atoms": 24, "thickness_A": 11.2, "surface_cell": {"a": 5.29, "b": 7.49, "gamma": 90.0}}}, "values": {"mean_surface_energy_J_per_m2": 2.22, "work_function_eV": [4.64, 3.58], "mean_tensile_surface_stress_averaged_over_directions_N_per_m": 3.8, "outer_atoms_move_out_from_slab_middle_A": [{"Sn": -0.07}, {"Ta": -0.14}]}, "ground_state": {"method": "r²SCAN", "program": "dft", "energy_above_hull_meV_per_atom": 0, "magnetic_order": "none"}, "notes_on_the_results": {"notes": ["The cut breaks 30.3 Ta–Sn (2.96 Å) and 25.2 Ta–Ta (2.65 to 3.24 Å) bonds per nm², for the two new faces together.", "Another cut of this face gives 2.27 J/m²."]}, "run_times": {"this_property": ["The learned potential PET-OMat, first guess at the structure, which DFT may not use (8 atoms): 10 s on 4 vCPUs (AMD EPYC).", "The learned potential PET-OMat, screening and relaxations of candidate slabs, 3 runs (at most 112 atoms): from 38 s (1 face) to 2.2 min (8 faces) on 16 vCPUs, summing to 4.0 min.", "r²SCAN relaxation in a fixed cell, 5 runs (cell with vacuum): from 1.8 min (24 atoms, 35 k-points, 5 steps) to 5.5 min (48 atoms, 25 k-points, 5 steps) on 16 vCPUs (AMD EPYC), summing to 18 min.", "r²SCAN single point, 6 runs: from 17 s (16 atoms, 832 k-points) to 1.8 min (48 atoms, 64 k-points, cell with vacuum) on 16 vCPUs, summing to 6.5 min.", "r²SCAN single point, 3 runs (8 atoms): from 32 s (1,573 k-points) to 2.4 min (1,440 k-points) on 4 vCPUs (Intel Xeon), summing to 4.2 min.", "Together these used 7.8 vCPU-hours.", "These runs were for 5 cuts of its faces together."]}}